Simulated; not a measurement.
{"formula": "Na4OI2", "space_group": "I4/mmm", "property": "elastic stiffness", "method": {"name": "r²SCAN, from the stresses under strains of about 1% with the atoms relaxed, at 0 K", "program": "dft", "known_error": "In our tests of r²SCAN on semiconductors and insulators without moments, the bulk modulus was typically 6% from the measured one (167 crystals), and the shear modulus 4%, mostly too high (57)."}, "notes": ["The constants are the independent ones, in Voigt's notation, with x along a and y in the plane of a and b.", "The first three moduli are a polycrystal's, as Hill's means of Reuss's and Voigt's bounds, and they give the sound speeds and the Debye temperature. The hydrostatic bulk modulus is a single crystal's, in the limit of zero pressure. The minimum conductivity is Cahill's estimate of what vibrations alone would carry in the same solid fully disordered, at high temperature, and isn't the crystal's.", "An elastically stable crystal can still have unstable vibrations.", "The values leave out spin–orbit coupling.", "The remaining notes are on the crystal's structure and ground state.", "The gap in r²SCAN is typically 20 to 30% too narrow, by our tests."], "structure": {"cell": {"a": 4.642, "c": 15.936}, "sites": [["Na", "4c", 0, 0.5, 0], ["Na", "4e", 0, 0, 0.142], ["O", "2a", 0, 0, 0], ["I", "4e", 0, 0, 0.348]], "relaxed_in": "r²SCAN", "starting_structure": "a measured one from the Crystallography Open Database"}, "values": {"bulk_modulus_GPa": 23.6, "shear_modulus_GPa": 14.4, "young_modulus_GPa": 35.9, "poisson_ratio": 0.25, "elastically_stable": true, "elastic_constants_GPa": {"C11": 47.9, "C12": 14.3, "C13": 12.5, "C33": 39.2, "C44": 11.3, "C66": 19.1}, "density_g_per_cm3": 3.5, "hydrostatic_bulk_modulus_GPa": 23.5, "bulk_modulus_bounds_GPa": [23.5, 23.7], "shear_modulus_bounds_GPa": [14.1, 14.7], "universal_anisotropy_index": 0.24, "bulk_over_shear_modulus": 1.64, "young_moduli_along_x_y_z_GPa": [41.5, 41.5, 34.2], "linear_compressibilities_along_x_y_z_per_TPa": [12.6, 12.6, 17.5], "longitudinal_sound_speed_km_per_s": 3.5, "transverse_sound_speed_km_per_s": 2.03, "mean_sound_speed_km_per_s": 2.25, "debye_temperature_K": 231, "minimum_lattice_thermal_conductivity_W_per_m_K": 0.5}, "measured": ["Measured: bulk modulus 52 GPa (tetragonal)."], "ground_state": {"method": "r²SCAN", "program": "dft", "energy_above_hull_meV_per_atom": 0, "magnetic_order": "none"}, "run_times": {"this_property": ["r²SCAN relaxation in a fixed cell for the elastic constants, 5 runs (7 atoms, 100 k-points): from 11 s (1 step) to 23 s (4 steps) on 4 vCPUs (AMD EPYC), summing to 93 s."]}}